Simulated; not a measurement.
{"material": "amorphous SiO₂/largely crystalline HfO₂ with an oxide layer of 50% La and 50% Lu, at 10.9×10¹⁴ cations/cm²", "family": "thinner and thicker dipole layers between amorphous silica and largely crystalline hafnia", "design": {"dopant": "La", "codopant": "Lu", "share": 50, "cations": 12}, "added_cations_1e14_per_cm2": {"La": 5.44, "Lu": 5.44}, "method": "Learned potentials made this structure. NEP89 quenched the two films, and PET-MAD relaxed them, and then, with every mass set to 25 u, melted the middle of the stack at 5000 K, held it at 3200 K for 4.5 ps, cooled it to 1400 K in 9 ps and then to 100 K, and relaxed it. r²SCAN at 500 eV (PAW, Γ point, dipole correction) then relaxed it for up to 12 steps, towards 0.12 eV/Å. Atoms tagged 0 stayed where the potentials put them, and those tagged 2 moved as one body. The undoped stacks' and crystalline oxides' values were calculated beforehand in the DFT code, with the same PAW files. A threshold shift is the vacuum step of a blank, which is the same stack with a layer of HfO₂, less this stack's. The blank's layer has as many cations as this one. What HSE06 adds to the blank is taken from a blank with eight. No cell was tested for whether bonds still join the silica to the hafnia.", "check_against_measurements": "At this dose the method failed its check. With La, Al and Y, mean shifts from the blank were 0.37 V off, where predicting no shift gives 0.29, though the three came out in the measured order. From the stack with no layer, which wasn't the check's zero, they were 0.20 V off. The measured values were interpolated or scaled from other doses, and the other elements and quantities are unchecked at this one. Measured with La alone, in other stacks: −55 mV for each 10¹⁴/cm² (Suarez-Segovia et al., IEEE Electron Device Letters), and −0.35 V from a cap of unknown dose (Sato et al., VLSI Symposium 2008). No measured shift was compared for Lu.", "limits": "There is no silicon channel, gate metal or fixed charge, and the layer was put at the interface by hand. The potentials have no explicit long-range electrostatics. PET-MAD's energies favour large dipoles more than r²SCAN's do, so it probably exaggerates differences between layers. The slab's free faces can set its gap. The melt's height is fixed by an assumed volume for each oxide, which the added thickness mostly repeats.", "note": "This is one small glass. Its step scatters from glass to glass by 0.6 to 1.2 V, depending on the layer, so only the mean of many is a prediction. A state's shares are as the DFT code divides it among the atoms, and another division would give other shares.", "zero_of_the_shifts": "The blank only adds HfO₂ to HfO₂, which should shift nothing, yet its vacuum step lies 0.41 ± 0.05 V from that of the stack with no layer, for an unknown cause. So the zero of these shifts is unsure by about that much, and those from the blank were mostly more negative than the measured ones.", "threshold_shift_of_all_cells_V": {"mean": -0.626, "standard_error": 0.07, "cells": 127, "mean_from_the_stack_with_no_layer": -0.213}, "r2SCAN": {"vacuum_step_hafnia_less_silica_eV": -0.907, "slab_gap_eV": 4.431, "highest_filled_state_shares": {"O": 0.93, "Si": 0.0, "Hf": 0.04, "Lu": 0.01, "La": 0.01}, "lowest_empty_state_shares": {"O": 0.39, "Si": 0.0, "Hf": 0.6, "Lu": 0.0, "La": 0.0}, "threshold_shift_V": -1.031, "largest_force_left_eV_per_angstrom": 0.069, "dopants": {"La": {"effective_coordination_number": 5.78, "oxygen_bond_angstrom": 2.463, "share_of_its_oxygens_on_Si": 0.61, "share_of_its_oxygens_on_Hf": 0.42}, "Lu": {"effective_coordination_number": 5.55, "oxygen_bond_angstrom": 2.228, "share_of_its_oxygens_on_Si": 0.55, "share_of_its_oxygens_on_Hf": 0.48}}, "Si_O_Si_bridges": 37, "oxygens_on_one_Si": 23, "O_O_bonds": 0}, "structure_from_the_learned_potentials": {"cell_angstrom": [10.5, 10.5, 31.0], "elements": "O O Si O O O O Si O O O Si O O O Si O Si Si O O O O O O O Si O Si Si O O O Si O O Si O Si O Si O O O O Si O O Si O Si O O O O Si O O Si O O Si Si O O Si Si O Si Si O O O Hf O Hf O Hf Hf Hf Hf Hf O O O O O Hf O O O O O O O Hf O Hf O Hf O Hf O O Hf O Hf O Hf O O O Hf O O O O Hf O O O O O Hf O Hf Hf O O O Hf O Hf O O O O Hf O Hf O O O O Lu O La O O O O O O O La O La Lu Lu La O O O Lu O Lu O O O Lu O La O La", "tags": "011101100111100111110100110110010101000001100110000011000111101100001101111222121222221211121211222122211122121111222122121211211211111122222121111111111111111111111111111111", "positions_angstrom": [[8.967, 6.445, 8.496], [4.436, 5.798, 17.173], [4.067, 2.471, 15.3], [5.056, 6.761, 10.067], [9.405, 0.626, 8.382], [8.682, 5.909, 12.974], [9.532, 4.743, 10.734], [9.169, 3.607, 6.627], [5.308, 5.463, 5.668], [1.44, 1.027, 12.629], [5.785, 7.282, 12.486], [6.012, 7.744, 10.958], [5.647, 5.527, 14.792], [7.286, 8.563, 8.26], [1.901, 3.538, 7.909], [2.01, 10.434, 11.418], [8.385, 10.408, 10.714], [2.037, 4.321, 9.316], [9.683, 10.301, 9.753], [2.639, 9.708, 10.013], [4.008, 9.13, 7.749], [3.634, 4.76, 9.53], [6.119, 5.39, 8.101], [0.86, 5.498, 9.17], [5.55, 9.272, 10.717], [5.033, 3.346, 16.368], [3.455, 10.267, 8.744], [2.694, 2.023, 16.057], [1.234, 7.667, 12.98], [6.698, 5.622, 6.549], [3.082, 10.198, 5.587], [0.491, 0.395, 10.512], [2.336, 0.606, 7.921], [9.191, 2.449, 16.895], [7.866, 4.524, 6.202], [1.612, 9.832, 15.543], [9.377, 0.523, 6.755], [7.292, 7.122, 6.194], [1.704, 3.716, 6.306], [3.676, 7.601, 5.453], [1.979, 0.696, 6.326], [0.105, 8.142, 14.042], [1.832, 7.041, 16.093], [3.804, 6.419, 7.633], [4.608, 0.813, 9.267], [5.447, 0.34, 18.469], [5.923, 1.764, 19.077], [8.884, 2.026, 6.303], [8.414, 7.812, 9.17], [9.402, 3.874, 8.212], [4.685, 5.792, 8.824], [0.396, 0.261, 6.178], [1.734, 3.393, 10.557], [2.721, 7.203, 13.517], [2.661, 4.949, 5.744], [9.754, 5.168, 9.117], [0.123, 4.007, 5.945], [0.202, 4.09, 13.124], [7.729, 0.628, 12.032], [4.9, 1.136, 14.86], [7.584, 7.526, 10.546], [7.172, 8.71, 6.626], [9.98, 5.322, 12.282], [3.714, 0.324, 11.868], [8.358, 9.813, 6.257], [4.127, 9.036, 6.132], [3.829, 6.07, 6.05], [2.122, 2.226, 5.75], [5.529, 4.929, 16.297], [5.02, 0.312, 10.842], [5.762, 9.239, 5.96], [9.742, 8.713, 9.4], [6.939, 5.14, 17.066], [0.172, 8.139, 16.217], [8.818, 4.866, 19.579], [3.84, 9.464, 24.012], [0.338, 5.582, 25.492], [2.087, 1.627, 25.115], [5.544, 5.744, 21.354], [7.335, 4.22, 24.022], [5.532, 0.695, 21.479], [2.088, 6.879, 25.12], [9.078, 5.63, 23.54], [7.34, 8.027, 25.547], [9.076, 0.379, 23.529], [0.338, 8.025, 25.542], [3.848, 9.78, 21.893], [0.338, 4.216, 24.017], [5.606, 4.473, 19.803], [1.831, 7.392, 20.305], [2.409, 4.916, 19.634], [5.591, 8.349, 23.731], [0.407, 9.354, 17.872], [2.087, 5.629, 23.536], [7.375, 1.68, 21.331], [2.312, 6.325, 17.838], [7.335, 2.774, 25.544], [7.337, 9.466, 24.012], [9.084, 3.103, 23.728], [8.937, 5.702, 21.465], [9.087, 8.349, 23.728], [0.337, 9.464, 24.013], [7.332, 0.332, 25.486], [0.348, 4.83, 21.706], [8.753, 5.906, 17.643], [0.635, 6.485, 12.041], [9.083, 1.629, 25.114], [5.586, 3.103, 23.73], [2.023, 0.802, 21.211], [5.589, 5.631, 23.538], [2.129, 9.888, 19.812], [9.138, 6.79, 15.934], [9.097, 0.537, 21.443], [3.553, 7.999, 18.268], [3.839, 0.33, 25.485], [2.089, 3.1, 23.725], [0.338, 2.773, 25.537], [0.305, 8.694, 19.777], [5.585, 0.38, 23.526], [3.838, 8.024, 25.542], [5.557, 8.647, 15.405], [2.088, 8.35, 23.728], [7.36, 4.394, 21.851], [5.589, 6.878, 25.125], [8.972, 9.837, 19.858], [3.727, 8.442, 20.292], [5.586, 1.625, 25.115], [1.949, 4.393, 17.262], [3.874, 1.742, 21.111], [0.33, 0.332, 25.485], [7.486, 8.326, 20.261], [9.405, 7.439, 20.59], [2.289, 5.722, 21.465], [5.417, 9.909, 19.855], [3.852, 4.495, 21.936], [0.159, 1.81, 21.196], [7.334, 5.583, 25.502], [9.086, 6.88, 25.124], [3.834, 2.772, 25.544], [3.838, 4.216, 24.019], [2.085, 0.377, 23.532], [8.873, 1.683, 12.491], [3.838, 5.582, 25.494], [0.171, 1.8, 16.419], [5.584, 7.733, 17.526], [0.204, 6.762, 18.138], [0.386, 3.553, 19.355], [5.563, 7.408, 19.875], [8.866, 9.424, 15.571], [6.246, 1.156, 11.51], [0.354, 9.746, 21.767], [7.271, 9.677, 21.88], [3.895, 6.993, 21.686], [3.43, 3.618, 14.287], [7.721, 7.51, 14.137], [8.89, 2.292, 18.49], [3.59, 9.522, 14.374], [0.246, 2.484, 11.643], [1.878, 0.439, 17.511], [4.178, 5.55, 13.063], [9.649, 4.053, 16.777], [1.67, 9.055, 12.244], [7.562, 10.122, 13.317], [1.249, 3.595, 15.534], [8.151, 1.78, 15.866], [7.324, 3.23, 19.852], [6.415, 9.983, 17.534], [4.0, 0.575, 17.852], [7.678, 7.49, 18.359], [6.882, 0.071, 15.508], [1.912, 1.89, 19.259], [3.904, 3.164, 18.836], [7.254, 6.896, 21.661], [10.103, 0.302, 14.333]]}, "structure_after_r2SCAN": {"cell_angstrom": [10.5, 10.5, 31.0], "elements": "O O Si O O O O Si O O O Si O O O Si O Si Si O O O O O O O Si O Si Si O O O Si O O Si O Si O Si O O O O Si O O Si O Si O O O O Si O O Si O O Si Si O O Si Si O Si Si O O O Hf O Hf O Hf Hf Hf Hf Hf O O O O O Hf O O O O O O O Hf O Hf O Hf O Hf O O Hf O Hf O Hf O O O Hf O O O O Hf O O O O O Hf O Hf Hf O O O Hf O Hf O O O O Hf O Hf O O O O Lu O La O O O O O O O La O La Lu Lu La O O O Lu O Lu O O O Lu O La O La", "tags": "011101100111100111110100110110010101000001100110000011000111101100001101111222121222221211121211222122211122121111222122121211211211111122222121111111111111111111111111111111", "positions_angstrom": [[8.967, 6.445, 8.496], [4.284, 5.879, 16.895], [3.918, 2.514, 15.037], [5.037, 6.813, 10.012], [9.405, 0.626, 8.382], [8.563, 5.866, 12.882], [9.502, 4.698, 10.698], [9.169, 3.607, 6.627], [5.308, 5.463, 5.668], [1.425, 1.084, 12.554], [5.697, 7.348, 12.408], [5.985, 7.796, 10.9], [5.543, 5.551, 14.561], [7.286, 8.563, 8.26], [1.901, 3.538, 7.909], [1.972, 10.467, 11.368], [8.35, 10.425, 10.654], [2.039, 4.334, 9.304], [9.671, 10.297, 9.737], [2.616, 9.708, 9.99], [4.008, 9.13, 7.749], [3.633, 4.778, 9.54], [6.119, 5.39, 8.101], [0.86, 5.498, 9.17], [5.569, 9.328, 10.666], [4.845, 3.404, 16.127], [3.455, 10.267, 8.744], [2.521, 2.087, 15.764], [1.119, 7.691, 12.855], [6.698, 5.622, 6.549], [3.082, 10.198, 5.587], [0.475, 0.424, 10.46], [2.336, 0.606, 7.921], [9.02, 2.54, 16.664], [7.866, 4.524, 6.202], [1.439, 9.888, 15.353], [9.377, 0.523, 6.755], [7.292, 7.122, 6.194], [1.704, 3.716, 6.306], [3.676, 7.601, 5.453], [1.979, 0.696, 6.326], [-0.07, 8.17, 13.854], [1.64, 7.12, 15.837], [3.804, 6.419, 7.633], [4.608, 0.813, 9.267], [5.253, 0.462, 18.196], [5.706, 1.898, 18.795], [8.884, 2.026, 6.303], [8.414, 7.812, 9.17], [9.402, 3.874, 8.212], [4.685, 5.792, 8.824], [0.396, 0.261, 6.178], [1.763, 3.396, 10.537], [2.6, 7.203, 13.354], [2.661, 4.949, 5.744], [9.754, 5.168, 9.117], [0.123, 4.007, 5.945], [0.152, 4.131, 13.079], [7.685, 0.706, 11.926], [4.782, 1.189, 14.644], [7.569, 7.542, 10.541], [7.172, 8.71, 6.626], [9.889, 5.337, 12.229], [3.688, 0.323, 11.834], [8.358, 9.813, 6.257], [4.127, 9.036, 6.132], [3.829, 6.07, 6.05], [2.122, 2.226, 5.75], [5.377, 4.974, 16.056], [5.0, 0.346, 10.825], [5.762, 9.239, 5.96], [9.744, 8.708, 9.405], [6.778, 5.106, 16.861], [-0.032, 8.197, 16.036], [8.631, 4.982, 19.31], [3.616, 9.65, 23.698], [0.114, 5.769, 25.178], [1.863, 1.814, 24.802], [5.328, 5.916, 21.044], [7.111, 4.406, 23.708], [5.328, 0.877, 21.175], [1.864, 7.066, 24.806], [8.854, 5.816, 23.227], [7.116, 8.214, 25.233], [8.852, 0.565, 23.215], [0.114, 8.212, 25.229], [3.605, 9.957, 21.592], [0.113, 4.403, 23.704], [5.383, 4.64, 19.502], [1.621, 7.552, 20.026], [2.206, 5.068, 19.348], [5.366, 8.536, 23.418], [0.193, 9.474, 17.636], [1.862, 5.815, 23.223], [7.17, 1.854, 21.035], [2.138, 6.425, 17.568], [7.111, 2.961, 25.231], [7.113, 9.652, 23.699], [8.86, 3.29, 23.415], [8.724, 5.854, 21.166], [8.863, 8.536, 23.414], [0.112, 9.651, 23.7], [7.108, 0.519, 25.173], [0.136, 4.99, 21.414], [8.55, 5.971, 17.398], [0.503, 6.513, 11.914], [8.859, 1.815, 24.801], [5.362, 3.289, 23.417], [1.84, 0.96, 20.917], [5.365, 5.818, 23.225], [1.931, 10.044, 19.512], [8.951, 6.843, 15.705], [8.878, 0.708, 21.125], [3.359, 8.11, 17.972], [3.615, 0.516, 25.172], [1.865, 3.286, 23.412], [0.114, 2.959, 25.224], [0.095, 8.847, 19.528], [5.361, 0.566, 23.213], [3.614, 8.21, 25.229], [5.455, 8.718, 15.208], [1.864, 8.536, 23.414], [7.134, 4.563, 21.545], [5.365, 7.065, 24.811], [8.755, 9.982, 19.564], [3.511, 8.602, 19.996], [5.361, 1.812, 24.802], [1.816, 4.49, 16.985], [3.669, 1.92, 20.841], [0.105, 0.518, 25.171], [7.287, 8.479, 19.963], [9.2, 7.585, 20.306], [2.073, 5.891, 21.163], [5.17, 10.068, 19.592], [3.634, 4.674, 21.633], [-0.043, 1.953, 20.892], [7.11, 5.769, 25.189], [8.862, 7.066, 24.81], [3.61, 2.958, 25.231], [3.614, 4.402, 23.705], [1.86, 0.563, 23.219], [8.816, 1.777, 12.354], [3.613, 5.768, 25.18], [0.008, 1.879, 16.227], [5.404, 7.809, 17.266], [0.017, 6.854, 17.872], [0.197, 3.687, 19.07], [5.359, 7.58, 19.591], [8.737, 9.487, 15.415], [6.212, 1.25, 11.427], [0.132, 9.902, 21.472], [7.053, 9.843, 21.57], [3.681, 7.162, 21.388], [3.341, 3.642, 13.989], [7.627, 7.59, 13.932], [8.677, 2.395, 18.249], [3.467, 9.549, 14.254], [0.22, 2.527, 11.569], [1.692, 0.539, 17.275], [4.09, 5.546, 12.823], [9.499, 4.133, 16.548], [1.557, 9.102, 12.17], [7.496, 10.194, 13.185], [1.081, 3.663, 15.277], [8.002, 1.874, 15.617], [7.1, 3.394, 19.542], [6.273, 10.088, 17.339], [3.822, 0.649, 17.533], [7.479, 7.554, 18.086], [6.762, 0.149, 15.316], [1.739, 2.035, 18.978], [3.69, 3.314, 18.51], [7.048, 7.056, 21.36], [10.012, 0.349, 14.196]]}, "run_times": ["melt and quench of 2 cells with the learned potential PET-MAD, 64 runs (174 atoms): 2,757 to 5,370 s each on 4 vCPUs (AMD EPYC, Intel Xeon).", "r²SCAN relaxation, 128 runs (174 atoms): 119 to 1,285 s each on 16 vCPUs (AMD EPYC, Intel Xeon).", "HSE06 single point, 3 runs (174 atoms): 583 to 1,109 s each on 16 vCPUs (AMD EPYC, Intel Xeon)."]}